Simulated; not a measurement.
{"formula": "Ca2Ga3Ge", "space_group": "Pmm2", "property": "relaxed structure and formation energy", "method": {"name": "r²SCAN", "program": "dft", "known_error": "On alloys and other crystals with few anions or none in our tests, it missed measured formation enthalpies by 0.05 eV per atom and volumes by 1.5% on average. Its competing phases and elements may have used one too. Put on one zero, their energies agreed within 0.13 meV per atom in nine of ten, but about one magnetic run in fifty ended in another state."}, "notes": ["A learned potential took the relaxation's first steps, and DFT finished it. No distortion of lower symmetry was looked for, except any that an order of spins or orbitals brings, so the crystal may be unstable against one.", "The hull is built from a list of measured and predicted phases of these elements, in the same method. Most of those were relaxed by a learned potential and then loosely by DFT, which in a few left the potential's cell as it was.", "The states at the Fermi level are averaged over about 0.1 eV.", "A label such as Ca1 counts that element's sites, in the structure's order.", "The formation energy is relative to fcc Ca, α-Ga and diamond Ge.", "Our list of phases has no other structure of this formula, so none was compared."], "structure": {"cell": {"a": 4.206, "b": 4.438, "c": 7.265}, "sites": [["Ca", "1a", 0, 0, 0], ["Ca", "1c", 0.5, 0, 0.4953], ["Ga", "1b", 0, 0.5, 0.3366], ["Ga", "1b", 0, 0.5, 0.668], ["Ga", "1d", 0.5, 0.5, 0.8262], ["Ge", "1d", 0.5, 0.5, 0.1613]], "relaxed_in": "r²SCAN", "before_relaxation": {"source": "a calculated one from the Alexandria database", "space_group": "Pmm2", "cell": {"a": 4.275, "b": 4.416, "c": 7.336}, "sites": [["Ca", "1a", 0, 0, 0], ["Ca", "1c", 0.5, 0, 0.494], ["Ga", "1b", 0, 0.5, 0.3351], ["Ga", "1b", 0, 0.5, 0.668], ["Ga", "1d", 0.5, 0.5, 0.8251], ["Ge", "1d", 0.5, 0.5, 0.1615]]}}, "values": {"formation_energy_eV_per_atom": -0.607, "energy_above_hull_meV_per_atom": 3, "cohesive_energy_eV_per_atom": 3.37, "band_gap_eV": 0.0, "states_at_fermi_level_per_eV_per_atom": 0.25, "unenhanced_sommerfeld_coefficient_mJ_per_K2_per_mol_of_atoms": 0.59, "density_g_per_cm3": 4.43, "volume_Å3_per_atom": 22.6, "magnetic_order": "none", "dimensions_of_bonding": 3, "is_polar": true, "nearest_neighbours_Å": {"Ga–Ga": 2.4, "Ga–Ge": 2.43, "Ca–Ga": 3.27, "Ca–Ge": 3.27}, "neighbours": {"Ca1": "4 Ge at 3.27 Å and 8 Ga (2 at 3.28, 2 at 3.30 and 4 at 3.31 Å)", "Ca2": "10 Ga (6 at 3.27 and 4 at 3.30 Å) and 2 Ge at 3.29 Å", "Ga1": "1 Ga at 2.41 Å, 2 Ge at 2.46 Å and 6 Ca (4 at 3.27 and 2 at 3.30 Å)", "Ga2": "3 Ga (2 at 2.40 and 1 at 2.41 Å) and 6 Ca (2 at 3.28 and 4 at 3.30 Å)", "Ga3": "2 Ga at 2.40 Å, 1 Ge at 2.43 Å and 6 Ca (2 at 3.27 and 4 at 3.31 Å)", "Ge": "3 Ga (1 at 2.43 and 2 at 2.46 Å) and 6 Ca (4 at 3.27 and 2 at 3.29 Å)"}, "lowest_mixture_of_other_formulas": [{"formula": "CaGa2", "space_group": "P6_3/mmc", "share_of_atoms": 0.5, "formation_energy_eV_per_atom": -0.601, "structure_is_from": "the Materials Project"}, {"formula": "CaGaGe", "space_group": "P6_3/mmc", "share_of_atoms": 0.5, "formation_energy_eV_per_atom": -0.619, "structure_is_from": "the Materials Project"}], "energy_above_that_mixture_meV_per_atom": 3}, "notes_on_the_results": {"notes": ["The relaxed crystal is itself among the listed phases, one from Alexandria.", "No moments survive from a start with parallel spins."]}, "run_times": {"relaxation_and_ground_state": ["The learned potential PET-MAD, first guess at the structure, which DFT may not use (6 atoms): 14 s on 4 vCPUs (AMD EPYC).", "r²SCAN single point, 4 runs (6 atoms): from 12 s (64 k-points, spin-polarised) to 23 s (224 k-points, spin-polarised, light settings) on 4 vCPUs (AMD EPYC), summing to 74 s.", "r²SCAN relaxation (6 atoms, 280 k-points, 5 steps): 29 s on 4 vCPUs (AMD EPYC).", "r²SCAN single point with band energies (6 atoms, 336 k-points, bands at 290 k-points): 11 s on 16 vCPUs (AMD EPYC).", "Together these used 11 vCPU-minutes."]}}